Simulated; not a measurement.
{"formula": "Tl3CeCl7", "space_group": "Cm", "property": "orbital make-up of the electronic states", "method": {"name": "r²SCAN+rVV10, with Löwdin's projections of the states", "program": "our DFT code", "known_error": "In our tests on 61 crystals, our DFT code and VASP agreed within 0.05 eV on a centre and 1 point on a share nine times in ten, but another choice of orbitals often changes a share by 10 to 60% of itself, and typically moves a centre by 0.1 eV, or by 0.3 for an early metal's d and 0.7 for a metal's p."}, "notes": ["Our DFT code projects the states on free atoms' orbitals, made orthogonal by Löwdin's method, and our own script averages over energy, so counts and shares are approximate.", "A shell's centre is the mean energy of the middle 80% of its filled states, over all its element's atoms, and its marks are the means around their 10% and 90% points. Its count includes its share of the bonds, so a formally empty shell has one too.", "Energies are from the valence-band top, and states are counted down to −12 eV, or −17 for Tl 6s, Tl 6p, Ce 5d and Cl 3p. A shell may have gaps between its marks, so its centre is a mean and needn't be a level. Weight in a distant band can pull a mark far out, and the centre too.", "The shares of the highest filled and the lowest empty state are means over any states that are degenerate with them. Those within 0.3 eV can differ, since a flatter band nearby can outweigh that state.", "The rest of the states lies in shells that aren't named, such as most elements' outer s, or in no orbital, as between the atoms. Most metals' empty p shells aren't projected on, so their neighbours' counts and shares take in part of that weight.", "The d shell of Ce is wide enough to take in part of the neighbours' states, so its weight in the filled states can be too high.", "These states are calculated without spin–orbit coupling, which would split Ce 4f and Tl 6p.", "The remaining notes are on the crystal's structure and ground state.", "Without spin–orbit coupling, the gap in r²SCAN+rVV10 of a halide of Tl or Pb is typically about 10% too narrow.", "With spin–orbit coupling a gap in r²SCAN+rVV10 is usually too narrow, so it needn't be nearer the real one than the gap without."], "caution": "The crystal's structure or ground state is in some doubt; see the notes after the results.", "structure": {"cell": {"a": 8.968, "b": 10.507, "c": 7.331, "beta": 110.27}, "sites": [["Tl", "2a", 0, 0, 0], ["Tl", "4b", 0.0765, 0.245, 0.4477], ["Ce", "2a", 0.4957, 0, 0.9163], ["Cl", "2a", 0.1724, 0, 0.7064], ["Cl", "2a", 0.3845, 0, 0.2073], ["Cl", "2a", 0.6645, 0, 0.6769], ["Cl", "4b", 0.2256, 0.3414, 0.1409], ["Cl", "4b", 0.419, 0.2365, 0.7569]], "relaxed_in": "r²SCAN+rVV10", "starting_structure": "a calculated one from the Alexandria database"}, "values": {"filled_shells": {"Tl 6s": {"electrons_per_atom": 1.9, "centre_eV": -2.88, "lower_mark_eV": -4.5, "upper_mark_eV": -0.2}, "Tl 6p": {"electrons_per_atom": 0.7, "centre_eV": null, "lower_mark_eV": null, "upper_mark_eV": -1.2}, "Ce 5d": {"electrons_per_atom": 1.9, "centre_eV": null, "lower_mark_eV": null, "upper_mark_eV": -1.5}, "Ce 4f": {"electrons_per_atom": 1.0, "centre_eV": -1.25, "lower_mark_eV": -2.2, "upper_mark_eV": -0.2}, "Cl 3p": {"electrons_per_atom": 5.3, "centre_eV": -1.8, "lower_mark_eV": -3.3, "upper_mark_eV": -0.6}}, "shares_within_0.3_eV_of_the_valence_band_top_percent": {"Cl 3p": 63, "Tl 6s": 28, "Ce 4f": 5, "Ce 5d": 1, "Tl 6p": 1, "the rest": 1}, "shares_within_0.3_eV_of_the_conduction_band_bottom_percent": {"Ce 4f": 93, "Cl 3p": 6}, "shares_of_the_highest_filled_state_percent": {"Cl 3p": 58, "Tl 6s": 33, "Ce 4f": 8, "Tl 6p": 1, "the rest": 1}, "shares_of_the_lowest_empty_state_percent": {"Ce 4f": 97, "Cl 3p": 2}}, "ground_state": {"method": "r²SCAN+rVV10", "program": "our DFT code", "energy_above_hull_meV_per_atom": 34, "magnetic_order": "none"}, "notes_on_the_results": {"notes": ["Part of Tl 6p lies far down, among the s bands, which pull its lower mark down to −14.0 eV, and can pull its centre too, which comes out at −4.39 eV, so neither is given as a value.", "Part of Ce 5d lies far down, among the s bands, which pull its lower mark down to −14.0 eV, and can pull its centre too, which comes out at −4.27 eV, so neither is given as a value.", "The remaining notes are on the crystal's structure and ground state.", "The crystal's relaxation moved far from the starting structure."]}, "run_times": {"this_property": ["Our DFT code, r²SCAN+rVV10 single point with density of states (11 atoms, 4×4×4 k-mesh, 648-point k-mesh for the density of states): 41 s on 16 vCPUs (AMD EPYC)."]}}